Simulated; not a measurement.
{"formula": "Pt0.75Sc2.25In", "space_group": "Pm-3m", "property": "random alloy", "of": {"alloy": "(Pt1-xScx)3In", "x": 0.75}, "method": {"name": "r²SCAN on a special quasirandom cell of 64 atoms, at 0 K and without the entropy of mixing", "program": "The DFT code, and icet 4.0 for the arrangement", "known_error": "We have no test on such alloys, and in our tests on eight alloys of two metals, the mixing energy missed the measured or fitted one by 17 meV per atom on average, and by 48 in Cu–Au."}, "notes": ["The distances are means over each shared site's 12 nearest atoms in the structure that is given, and leave out any bond that the cell has formed since.", "Our list of phases has no other structure of this formula, so none was compared."], "caution": "Some of these results are doubtful; see the notes after them.", "values": {"mixing_energy_meV_per_atom": -296.1, "interaction_parameter_eV_per_shared_site": -2.106, "formation_energy_eV_per_atom": -0.678, "net_spin_moment_μB_per_atom": 0.02, "density_g_per_cm3": 6.9, "volume_Å3_per_atom": 21.8, "volume_above_vegards_law_percent": 5.1, "mean_lengths_of_the_given_structures_bonds_Å": {"Pt–Pt": 4.15, "Pt–Sc": 3.03, "Pt–In": 3.59, "Sc–Sc": 3.54, "Sc–In": 3.31}}, "structure": {"cell": {"a": 4.471}, "sites": [[{"Pt": 0.25, "Sc": 0.75}, "3c", 0, 0.5, 0.5], ["In", "1a", 0, 0, 0]], "relaxed_in": "r²SCAN", "starting_structure": "one between the relaxed Pt3In and Sc3In, both begun in the structure of Pt3In, which is a measured one from the Crystallography Open Database"}, "ground_state": {"method": "r²SCAN", "program": "dft", "energy_above_hull_meV_per_atom": 175}, "notes_on_the_results": {"notes": ["The cell didn't keep the structure that is given, since its atoms moved up to 2.8 Å from their sites and it was strained by 13%, so its values are those of a distorted form.", "Among measured and predicted phases the hull is of Sc11Pt4In9 (Cmmm), Sc2Pt (Pnma) and Sc8PtIn3 (P6_3mc), and lies 471 meV per atom below the end members in this structure, from which the mixing energy is taken.", "The mixing energy takes the end members on the cell's own k-points, and would be −296.2 meV per atom with them on their usual meshes. In our tests on small cells of metals, the k-points left errors of up to 4 meV per atom in the mixing energy.", "The cell's spins were started in the ferromagnetic order that was found for Sc3In. No other start was tried, so a lower state may exist, and a real alloy's spins may be disordered. The mixing energy is taken from each end member's own lowest state, which for Pt3In has no moments.", "The structure is the supercell's average, in Pt3In's symmetry, and the atoms lie up to 2.83 Å from its sites. A learned potential took the relaxation's first steps, and DFT finished it.", "The formation energy is relative to fcc Pt, hcp Sc (ferromagnetic in r²SCAN, unlike the real metal; the moments lower it by about 40 meV per atom) and tetragonal In."]}, "run_times": {"this_property": ["r²SCAN single point, 20 runs: from 2 s (4 atoms, 500 k-points, light settings) to 55 s (8 atoms, 216 k-points, spin-polarised, light settings) on 4 vCPUs, summing to 5.3 min.", "r²SCAN single point (8 atoms, 1,728 k-points, spin-polarised): 36 s on 16 vCPUs (AMD EPYC).", "r²SCAN single point (64 atoms, 4×4×4 k-mesh, spin-polarised): 35 min on 32 vCPUs (AMD EPYC).", "r²SCAN relaxation, 3 runs (4 atoms, 4 steps): from 11 s (500 k-points, spin-polarised) to 48 s (3,456 k-points) on 4 vCPUs (AMD EPYC), summing to 71 s.", "r²SCAN relaxation, 5 runs (spin-polarised): from 11 s (4 atoms, 2,916 k-points, 2 steps) to 73 min (64 atoms, 3×3×3 k-mesh, 6 steps) on 16 vCPUs (AMD EPYC), summing to 2.3 h.", "r²SCAN single point with band energies, 2 runs (4 atoms): 8 s (686 k-points, bands at 140 k-points) and 31 s (3,456 k-points, bands at 118 k-points, spin-polarised) on 4 vCPUs.", "r²SCAN single point with density of states (4 atoms, 2,000 k-points): 11 s on 4 vCPUs (Intel Xeon).", "r²SCAN+SOC single point with density of states (4 atoms, 2,000 k-points): 18 s on 16 vCPUs (Intel Xeon).", "The learned potential PET-MAD, first guess at the structure, which DFT may not use (4 atoms): 10 s on 4 vCPUs (Intel Xeon).", "The learned potential PET-OMat, relaxations of the shaken end members, with the choice of their supercell (64 atoms): 18 s on 4 vCPUs (AMD EPYC).", "icet and the learned potential PET-OMat, search for a special quasirandom structure, and its relaxation to start DFT from (64 atoms): 80 s on 4 vCPUs (AMD EPYC).", "r²SCAN relaxation, unconverged (64 atoms, 3×3×3 k-mesh, spin-polarised, 6 steps): 80 min on 16 vCPUs (AMD EPYC).", "Together these used 78 vCPU-hours.", "Of these, the runs added for a random alloy's supercell (methods run: r²SCAN, a learned potential) used 78 vCPU-hours.", "A calculation may also rest on runs that weren't added for it.", "Its runs, timed or not, include those on its pure end members."]}}